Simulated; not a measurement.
{"formula": "Ce3CdAlS7", "space_group": "P6_3", "property": "electric field gradients and quadrupole couplings", "method": {"name": "r²SCAN", "program": "dft", "known_error": "In our tests on 74 crystals, none a known magnet or with a U, 83 quadrupole couplings lay typically 10% from the measured ones, but small ones can be far off, and in four salts with nearly degenerate d orbitals Fe's Mössbauer splittings were mostly 1.6 to 3 times too large."}, "notes": ["The gradients are for atoms at rest. Vzz is the tensor's principal value of largest size. A coupling is the size of eQVzz/h, for the isotope's tabulated quadrupole moment Q (Stone, IAEA, INDC(NDS)-0833, 2021). A site's number counts its element's sites in the structure's order.", "Spin–orbit coupling is left out, which can move the gradients at and beside Ce. In our tests it moved some heavy elements' by next to nothing, and Bi's in Bi₂Se₃ by over half.", "The gradients are those of the magnetic state, whose order, uneven filling of the orbitals or slight distortion can give a site a gradient or an asymmetry that the structure's symmetry forbids. Where it makes a site's atoms differ, the largest is given. An NQR line leaves out the hyperfine field of that order, which would split it.", "The remaining notes are on the crystal's structure and ground state.", "r²SCAN leaves the 4f electron of trivalent Ce at the Fermi level, which can make an insulator a metal. A partly filled 4f shell has several states in r²SCAN, and a calculation can end in one that is up to 0.1 eV per atom above the lowest.", "r²SCAN can choose the wrong magnetic order, or give one to a crystal that really has none."], "caution": "Some of these results are doubtful; see the notes after them.", "structure": {"cell": {"a": 10.148, "c": 6.204}, "sites": [["Ce", "6c", 0.142, 0.3783, 0], ["Cd", "2a", 0, 0, 0.2911], ["Al", "2b", "1/3", "2/3", 0.421], ["S", "2b", "1/3", "2/3", 0.782], ["S", "6c", 0.0985, 0.2502, 0.556], ["S", "6c", 0.1018, 0.5809, 0.2712]], "relaxed_in": "r²SCAN", "starting_structure": "a calculated one from the Materials Project"}, "values": {"sites": {"Ce": {"Vzz_1e21_V_per_m2": null}, "Cd": {"Vzz_1e21_V_per_m2": 1.33, "asymmetry": 0.0}, "Al": {"Vzz_1e21_V_per_m2": -0.33, "asymmetry": 0.0, "Vzz_axis": "along c (towards a neighbouring S)", "isotope": "27Al", "quadrupole_coupling_size_MHz": 1.16, "highest_NQR_line_MHz": 0.349}, "S1": {"Vzz_1e21_V_per_m2": 4.42, "asymmetry": 0.0, "isotope": "33S", "quadrupole_coupling_size_MHz": 7.42, "highest_NQR_line_MHz": 3.71}, "S2": {"Vzz_1e21_V_per_m2": -3.25, "asymmetry": 0.16, "isotope": "33S", "quadrupole_coupling_size_MHz": 5.46, "highest_NQR_line_MHz": 2.74}, "S3": {"Vzz_1e21_V_per_m2": 3.52, "asymmetry": 0.09, "isotope": "33S", "quadrupole_coupling_size_MHz": 5.91, "highest_NQR_line_MHz": 2.96}}}, "ground_state": {"method": "r²SCAN", "program": "dft", "energy_above_hull_meV_per_atom": 20, "magnetic_order": "ferromagnetic", "kind_of_order_is_decided_in_this_method": false}, "notes_on_the_results": {"notes": ["In 10²¹ V/m², Vzz comes out as −7.44 (asymmetry 0.86) at Ce. That isn't given as a value, since the f shell may be partly filled, and this calculation can't be relied on for which of its orbitals are filled.", "By Löwdin's projections, Al's p orbital along the axis of Vzz holds 0.57 electrons, and the two across it 0.54 each on average. These counts move charge from anions to cations, so they compare only between sites with like neighbours, and to about 0.03 electron. In our tests an imbalance of under 0.2 electron followed the gradient poorly.", "Where the asymmetry is near 1, Vzz's sign and axis say little.", "The remaining notes are on the crystal's structure and ground state.", "The magnetic order is undecided, since the runs disagree on how the lowest states rank.", "Beside the open 4f shell of trivalent Ce, the gap in r²SCAN usually opens at the 4f levels, and one of this size was typically a third of HSE06's in our tests."]}, "run_times": {"this_property": ["r²SCAN single point with electric field gradients (24 atoms, 96 k-points, spin-polarised): 14 min on 16 vCPUs (AMD EPYC).", "r²SCAN single point (24 atoms, 96 k-points, spin-polarised): 13 min on 16 vCPUs (AMD EPYC).", "Together these used 7.1 vCPU-hours."]}}